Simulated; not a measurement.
{"formula": "Sr2Bi2O2Te3", "space_group": "C2/m", "property": "band gap under pressure", "method": {"name": "r²SCAN+rVV10, from cells of slightly less and more volume with the shape and atoms relaxed, at 0 K", "program": "dft", "known_error": "In our tests of r²SCAN on nine mostly stiff crystals without moments, the gap's dE/d ln V was on average 1.0 eV from the measured one and its dE/dP 7 meV per GPa, though a soft crystal's error per GPa can be many times that."}, "notes": ["The slopes leave out spin–orbit coupling, which can change them.", "The remaining notes are on the crystal's structure and ground state.", "Without spin–orbit coupling, the gap in r²SCAN+rVV10 of a compound of Pb, Bi or Po can be far wider than the real one, as it is in PbTe and Bi₂Te₃.", "With spin–orbit coupling a gap in r²SCAN+rVV10 is usually too narrow, so it needn't be nearer the real one than the gap without."], "caution": "Some of these results are doubtful; see the notes after them.", "values": {"gap_slope_with_pressure_meV_per_GPa": -86.1, "gap_slope_with_log_volume_eV": 3.14, "least_direct_gap_slope_with_log_volume_eV": 0.71, "hydrostatic_bulk_modulus_GPa": 36.5}, "structure": {"cell": {"a": 14.221, "b": 4.276, "c": 9.644, "beta": 121.12}, "sites": [["Sr", "4i", 0.1212, 0, 0.4098], ["Bi", "4i", 0.3101, 0, 0.8599], ["O", "4i", 0.3119, 0, 0.6419], ["Te", "2a", 0, 0, 0], ["Te", "4i", 0.3726, 0, 0.2793]], "relaxed_in": "r²SCAN+rVV10", "starting_structure": "a calculated one, made by putting other elements into a structure from the Materials Project or the Crystallography Open Database and relaxing it with the learned potential PET-OMat"}, "ground_state": {"method": "r²SCAN+rVV10", "program": "dft", "energy_above_hull_meV_per_atom": 0, "band_gap_eV": 1.05, "band_gap_with_spin_orbit_eV": 0.71, "magnetic_order": "none"}, "notes_on_the_results": {"notes": ["With 2% less and more volume (steps of 0.02 in ln V), and the shape and atoms relaxed, the pressure changes by +0.78 and −0.68 GPa, which is a bulk modulus of 36.5 GPa. Each 1% of volume changes a by 0.54%, b by 0.22% and c by 0.36%, and the angles too.", "The r²SCAN+rVV10 gap changes by −65 meV when squeezed and by +61 meV when stretched, so dE/d ln V is 3.14 eV and dE/dP is −86.1 meV per GPa.", "The least direct gap changes by −15 meV when squeezed and by +13 meV when stretched, so its dE/d ln V is 0.71 eV and its dE/dP is −19.4 meV per GPa.", "A slope of under 1 eV in the volume is within the method's error, so even its sign is unsure."]}, "run_times": {"this_property": ["r²SCAN+rVV10 relaxation in a fixed cell, 7 runs (9 atoms, 189 k-points): from 10 s (1 step) to 34 s (5 steps) on 16 vCPUs (AMD EPYC), summing to 2.5 min.", "r²SCAN+rVV10 single point with band energies, 3 runs (9 atoms, 48 k-points, bands at 62 k-points): 8 to 9 s each on 16 vCPUs (AMD EPYC), summing to 25 s.", "Together these used 46 vCPU-minutes."]}}